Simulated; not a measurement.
{"formula": "Ca4Ni3C5", "space_group": "C2/m", "property": "dilute substitutional solute", "of": {"solute": "Al"}, "method": {"name": "r²SCAN supercell, relaxed in a fixed cell and corrected for its strain", "program": "dft", "known_error": "In pure non-magnetic metals, plain r²SCAN missed 22 measured heats of solution by 0.13 eV on average and up to 0.5, 32 changes of volume by 0.6 Å³ and up to 3.8, with transition metals' the worst, and 18 bindings with a vacancy by 0.07 eV and up to 0.2, and all three heats at saturation were 0.3 to 0.7 eV too high; no compound was checked."}, "notes": ["One atom of Al took the place of one of Ni or C or Ca in a supercell of 60 atoms that repeats every 9.7 Å, and the atoms were relaxed in the fixed cell. Each of seven unlike sites was calculated.", "An element's sites are numbered in the order in which the structure lists them."], "caution": "Some of these results are doubtful; see the notes after them.", "values": {"replaces": "Ni", "site": ["Ni", "2a", 0, 0, 0], "heat_of_solution_from_its_element_eV": 0.05, "chemical_potential_of_the_replaced_atom_for_that_heat_from_its_element_eV": -0.28, "heat_of_solution_at_saturation_eV": 1.13, "change_of_volume_Å3_per_solute_atom": 7.0}, "structure": {"cell": {"a": 11.049, "b": 3.744, "c": 9.743, "beta": 112.56}, "sites": [["Ca", "4i", 0.1001, 0, 0.3983], ["Ca", "4i", 0.2555, 0, 0.8368], ["Ni", "2a", 0, 0, 0], ["Ni", "4i", 0.4589, 0, 0.163], ["C", "2b", 0, 0.5, 0], ["C", "4i", 0.3277, 0, 0.3888], ["C", "4i", 0.3983, 0, 0.3095]], "relaxed_in": "r²SCAN", "starting_structure": "a calculated one from the Materials Project"}, "ground_state": {"method": "r²SCAN", "program": "dft", "energy_above_hull_meV_per_atom": 0, "magnetic_order": "none"}, "notes_on_the_results": {"notes": ["Its heat of solution on Ni1 is 0.05 eV, counted from fcc Al (space group Fm-3m). That is for the growth of the host that favours the solute most, with a chemical potential, counted from the element at 0 K, of −0.28 eV for Ni, in equilibrium with elemental Ca and solid Ca₂C₃ from our own calculations. The heat would be 1.35 eV on Ni2, 1.45 eV on C1, 1.58 eV on Ca1, 1.71 eV on Ca2, 2.37 eV on C2 and 2.49 eV on C3, in the growth that favours each. So those differences needn't be site preferences. The Al prefers the site of Ni1 to that of C1 by 1.42 eV where the host is grown poorest in Ni, the site of Ni1 to that of C1 by 1.36 eV where it is poorest in C, and the site of Ni1 to that of C1 by 1.29 eV where it is poorest in Ca. At saturation the heat on Ni1 is 1.13 eV, with chemical potentials, counted from the elements at 0 K, of −1.07 eV for Al and −0.28 eV for Ni, in equilibrium with elemental Ca, solid Ca₂C₃ from our own calculations and solid NiAl from the Materials Project. That heat depends on how stable solid Ca₂C₃ really is, for which only a predicted structure was used. The higher the heat at saturation, the less dissolves.", "With the Al on Ni1, relaxing moves the nearest atoms: 2 C by 0.08 Å outwards. The Al stays on the site, and as nearest neighbours has 2 C at 1.95 Å. By the cell's stress and the host's bulk modulus, each atom of Al would swell the crystal by 7.0 Å³, or 45% of a mean atom's volume. For the fixed cell's strain, 0.01 eV has been taken off its energy there. This state has no moments, and no run started with one on the solute.", "On Ni2 the Al would change the volume by +7.2 Å³, and has 2 C at 1.93 Å. On Ca1 it would change the volume by −2.7 Å³, ends 0.98 Å off the site, and has 1 C at 2.06 Å and 2 Ni at 2.37 Å. On Ca2 it would change the volume by −9.5 Å³, ends 0.64 Å off the site, and has 3 C at 2.22 to 2.60 Å and 3 Ni at 2.49 to 2.56 Å.", "With the Al on C1, a check fails. One Ca lies 6.7 Å away, about as far as the supercell reaches, yet its bond to one Ni, which is 4.2 Å from the defect, goes from 2.91 to 2.64 Å. So the distortion may be that of the defect and its copies together, and a lone one's may differ. That bears only on a much dearer site's figure.", "No site between the atoms was calculated. Each cell was relaxed again after the Al had been pushed 0.3 Å off its place, so that no symmetry could hold it. That lowered the cell's energy by 1.65 eV for the lone Al on C1, and the results above are for that form. A lower form may still have been missed. Zero-point motion and the entropy of vibrations are left out."]}, "run_times": {"this_property": ["Choice of a supercell: 2 s on 16 vCPUs (Intel Xeon).", "r²SCAN single point, 20 runs: from 11 s (12 atoms, 810 k-points) to 9.6 min (60 atoms, 162 k-points) on 16 vCPUs, summing to 58 min.", "r²SCAN relaxation in a fixed cell, 22 runs (60 atoms, 3×3×3 k-mesh): from 21 s (5 steps) to 3.5 min (8 steps) on 16 vCPUs, summing to 45 min.", "Together these used 28 vCPU-hours.", "Its runs, timed or not, include those on the perfect crystal, but not any shared ones behind its elements' energies and its competing phases."]}}